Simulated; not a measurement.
{"formula": "BaTe2O6", "space_group": "Cmcm", "property": "point defect", "of": {"defect": "O vacancy", "site": ["O", "16h", 0.2362, 0.1051, 0.0449]}, "method": {"name": "HSE06 supercell at one k-point, with the atoms held where r²SCAN left them after a search in PBEsol, and corrected for its size", "program": "VASP 6.6.1, with our DFT code for the band gap and the permittivities, and pydefect 0.10.1 for the correction", "known_error": "Seven anion vacancies' levels were 0.5 eV from measured ones on average."}, "notes": ["The remaining notes are on the crystal's structure and ground state.", "The gap in r²SCAN is typically 20 to 30% too narrow, by our tests."], "caution": "Some of these results are doubtful; see the notes after them.", "values": {"host_band_gap_eV": 3.33, "stable_charges": [2, 0, -2], "further_charges_may_be_stable": true, "transition_levels": [{"charges": "+2/0", "above_valence_band_eV": 1.49, "below_conduction_band_eV": 1.84}, {"charges": "0/-2", "above_valence_band_eV": 2.05, "below_conduction_band_eV": 1.28}]}, "structure": {"cell": {"a": 5.598, "b": 12.87, "c": 7.363}, "sites": [["Ba", "4c", 0, 0.2796, 0.25], ["Te", "4a", 0, 0, 0], ["Te", "4c", 0, 0.5852, 0.25], ["O", "4c", 0, 0.7272, 0.25], ["O", "4c", 0, 0.953, 0.25], ["O", "16h", 0.2362, 0.1051, 0.0449]], "relaxed_in": "r²SCAN", "starting_structure": "a calculated one from the Materials Project"}, "ground_state": {"method": "r²SCAN", "program": "our DFT code", "energy_above_hull_meV_per_atom": 0, "magnetic_order": "none"}, "notes_on_the_results": {"notes": ["Charges from +2 to −2 were calculated, in a supercell of 72 atoms whose images lie 10.2 Å apart. There, at one mean-value k-point, away from Γ, VASP relaxed 19 defect structures with PBEsol, and then, with r²SCAN, the best at each charge that the defect held. A relaxation stops, often at its first step in the second functional, once it is predicted to gain under 4 meV more in the first or 8 meV in the second, and that gain is counted. One that runs out of steps may have up to 50 meV left. The size correction (after Kumagai and Oba) uses a static permittivity of 10 to 38 by axis. Of three sites it is on the one that is lowest at a charge of 0, by 0.13 and 0.71 eV in PBEsol. Its other charges were started only there, and on another site its levels may differ.", "VASP then ran HSE06 on five of the defect's structures and on the perfect cell, with the atoms held. Those are the states that were stable in r²SCAN or might become so, and the hybrid hasn't tested any other charge. The valence-band top is the perfect cell's highest level, moved by r²SCAN's step from its k-point to the true top, and the gap of 3.3 eV is HSE06's by our DFT code. These values leave out spin–orbit coupling, which hardly changes the ground state's gap.", "As the Fermi level rises through the gap, the defect's charge seems to go from +2 to 0, then −2. (+2/0) lies 1.49 eV above the valence-band top and 1.84 eV below the conduction-band bottom. It takes more than one electron at once (negative U), and there the charge +1 lies 0.25 eV higher. (0/−2) lies 2.05 eV above the valence-band top and 1.28 eV below the conduction-band bottom. It takes more than one electron at once (negative U), and there the charge −1 lies 0.56 eV higher.", "Counting from the valence-band top, the study from r²SCAN's energies, in the same gap, has (+2/0) at 1.51 eV; (0/−2) at 2.13 eV.", "At a charge of 0, its 2 nearest Te (at first 1.92 to 2.13 Å away) move about 0.05 Å inwards. At a charge of −2, one O atom nearby moves 1.6 Å, to lie between two empty sites, and then has 1 Te at 1.84 Å, while one other O atom moves 1.3 Å. At a charge of +2, one O atom nearby moves 2.4 Å, into the empty site (so that the vacancy is then on that atom's site), and then has 2 Te at 2.02 Å.", "At a charge of +2 the vacancy has moved from the site that is named to a neighbouring one, which may be of another kind. Only the nearest neighbours are listed, so longer bonds may be left out.", "The study in r²SCAN has these doubts, which the hybrid hasn't tested. A separate search, for the crystal's doping limits, found this defect lower, with a formation energy at the valence-band top of −2.93 eV at a charge of +4, −2.59 eV at +3 and 10.61 eV at −4, though perhaps on another site. So a stable charge or a level may be missing or wrong here.", "HSE06 often makes so wide a gap too narrow, by a few tenths of an eV or, in the widest, by over 2 eV, so levels may lie further from one edge or both than is given, and one just inside the true gap may be missed."]}, "run_times": {"this_property": ["Our DFT code, r²SCAN single point (18 atoms, 45 k-points): 13 s on 4 vCPUs (AMD EPYC).", "Our DFT code, HSE06 single point with band energies (18 atoms, 45 k-points, bands at 2 k-points): 80 s on 16 vCPUs (AMD EPYC).", "Our DFT code, r²SCAN single point with band energies (18 atoms, 96 k-points, bands at 4 k-points): 17 s on 4 vCPUs (AMD EPYC).", "Our DFT code, r²SCAN DFPT Γ-point phonons, permittivity and Born charges with their ground state (18 atoms, 72 k-points, further k-points of its own for the field's response): 59 s on 16 vCPUs (AMD EPYC).", "pydefect, finite-size charge corrections, 20 runs: 2 to 4 s each on 4 vCPUs, summing to 54 s.", "Its runs, timed or not, include those on the perfect crystal, and the semilocal search for the defect's structures."]}}